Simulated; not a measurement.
{"formula": "Mg2RhPt9", "space_group": "P4/mmm", "property": "electric field gradients and quadrupole couplings", "method": {"name": "r²SCAN", "program": "our DFT code", "known_error": "In our tests on 74 crystals, none a known magnet or with a U, 83 quadrupole couplings lay typically 10% from the measured ones, but small ones can be far off, and in four salts with nearly degenerate d orbitals Fe's Mössbauer splittings were mostly 1.6 to 3 times too large."}, "notes": ["The gradients are for atoms at rest. Vzz is the tensor's principal value of largest size. A coupling is the size of eQVzz/h, for the isotope's tabulated quadrupole moment Q (Stone, IAEA, INDC(NDS)-0833, 2021). A site's number counts its element's sites in the structure's order. The gradients are calculated with harder PAW data than usual, which can change the gradients at elements other than Pt by about a tenth.", "Spin–orbit coupling is left out, which can move the gradients at and beside Pt. In our tests it moved some heavy elements' by next to nothing, and Bi's in Bi₂Se₃ by over half.", "The gradients are those of the magnetic state, whose order, uneven filling of the orbitals or slight distortion can give a site a gradient or an asymmetry that the structure's symmetry forbids. Where it makes a site's atoms differ, the largest is given. An NQR line leaves out the hyperfine field of that order, which would split it.", "The remaining notes are on the crystal's structure and ground state.", "The magnetic orders were compared without spin–orbit coupling, which is strong on Rh, and can change which is lowest.", "r²SCAN can give a metal moments that are too large, or that the real one lacks, and can choose the wrong order."], "caution": "Some of these results are doubtful; see the notes after them.", "structure": {"cell": {"a": 3.919, "c": 11.797}, "sites": [["Mg", "2g", 0, 0, 0.3348], ["Rh", "1a", 0, 0, 0], ["Pt", "1c", 0.5, 0.5, 0], ["Pt", "2e", 0, 0.5, 0.5], ["Pt", "2h", 0.5, 0.5, 0.3336], ["Pt", "4i", 0, 0.5, 0.1658]], "relaxed_in": "r²SCAN", "starting_structure": "a calculated one from the Alexandria database"}, "values": {"sites": {"Mg": {"Vzz_1e21_V_per_m2": -0.07, "asymmetry": 0.0, "isotope": "25Mg", "quadrupole_coupling_size_MHz": 0.349, "highest_NQR_line_MHz": 0.105}, "Rh": {"Vzz_1e21_V_per_m2": 1.62, "asymmetry": 0.0}}}, "ground_state": {"method": "r²SCAN", "program": "our DFT code", "energy_above_hull_meV_per_atom": 4, "magnetic_order": "antiferromagnetic", "kind_of_order_is_decided_in_this_method": false}, "notes_on_the_results": {"notes": ["At Pt1, a coarser mesh of k-points changes the gradient by 12%.", "By Löwdin's projections, Pt2's d orbitals hold 9.09 electrons, and dxy + dx²−y² − (dxz + dyz)/2 − dz² is +0.15, with z along the axis of Vzz; Pt3's d orbitals hold 9.09 electrons, and dxy + dx²−y² − (dxz + dyz)/2 − dz² is +0.15, with z along the axis of Vzz; Pt4's d orbitals hold 9.01 electrons, and dxy + dx²−y² − (dxz + dyz)/2 − dz² is +0.08, with z along the axis of Vzz. These counts move charge from anions to cations, so they compare only between sites with like neighbours, and to about 0.03 electron. A positive imbalance makes Vzz more positive, but uneven p orbitals, which aren't counted, often outweigh it.", "The gradient at Pt1, Pt2, Pt3 and Pt4 is what is left of large parts that cancel. In our repeats of gradients over 0.3 × 10²¹ V/m² that passed our other checks, our DFT code's and VASP's sizes differed by over a quarter at 3 of 36 sites of Pd and 12 of 55 of Pt.", "At Mg and Rh, a coarser mesh of k-points may change the gradient by up to a quarter, or by 0.04 × 10²¹ V/m² where it is small.", "The remaining notes are on the crystal's structure and ground state.", "The magnetic order is undecided, since the lowest states are too close to rank with confidence."]}, "run_times": {"this_property": ["Our DFT code, r²SCAN single point with electric field gradients, 2 runs (24 atoms, spin-polarised, 800 eV cutoff): 2.9 min (324 k-points) and 6.2 min (512 k-points) on 16 vCPUs (AMD EPYC).", "Our DFT code, r²SCAN single point (24 atoms, 324 k-points, spin-polarised): 56 s on 16 vCPUs (AMD EPYC).", "Together these used 2.7 vCPU-hours."]}}